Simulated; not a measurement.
{"formula": "BaGa4Te7", "space_group": "Pmn2_1", "property": "band gap", "method": {"name": "HSE06, without phonons or spin–orbit coupling, but for the values that name the coupling", "program": "dft", "known_error": "In our tests on 150 semiconductors to which it gave 1 to 4 eV, HSE06 missed the measured gap by 0.3 eV on average, and was up to about 1 eV too narrow in ionic ones."}, "notes": ["HSE06's band edges were sought on its k-mesh, at points where the ground state's bands lie at or near their edges, and where its own levels pointed to a narrower gap. So a place that symmetry doesn't fix is usually taken from those bands, and is only rough.", "The change that spin–orbit coupling makes to the gap is from HSE06 made self-consistent with it.", "HSE06's band edges weren't searched for again with the coupling, so its gap with that may really be narrower.", "In our tests on 16 gaps under 4 eV, HSE06 with the coupling was 0.2 eV narrower than measured on average, and it can be 1 eV narrower in an ionic crystal.", "Coordinates of k are in the reciprocal axes of the conventional cell."], "caution": "The crystal's structure or ground state is in some doubt; see the notes after the results.", "structure": {"cell": {"a": 16.608, "b": 7.029, "c": 6.74}, "sites": [["Ba", "2a", 0, 0.1447, 0], ["Ga", "4b", 0.1215, 0.6659, 0.334], ["Ga", "4b", 0.2489, 0.179, 0.3481], ["Te", "2a", 0, 0.8646, 0.4677], ["Te", "4b", 0.1111, 0.3154, 0.4547], ["Te", "4b", 0.1111, 0.6908, 0.9491], ["Te", "4b", 0.2394, 0.1839, 0.9528]], "relaxed_in": "r²SCAN+rVV10", "starting_structure": "a calculated one from the Alexandria database"}, "values": {"band_gap_eV": 1.62, "gap_type": "indirect, but nearly direct", "valence_top_at": "near k = (0.36, 0, 0)", "conduction_bottom_at": "near k = (0, 0.08, 0)", "least_direct_gap_eV": 1.64, "least_direct_gap_at": "Γ", "band_gap_with_spin_orbit_eV": 1.4, "least_direct_gap_with_spin_orbit_eV": 1.42}, "ground_state": {"method": "r²SCAN+rVV10", "program": "dft", "energy_above_hull_meV_per_atom": 24, "band_gap_eV": 1.23, "band_gap_with_spin_orbit_eV": 1.05, "magnetic_order": "none"}, "notes_on_the_results": {"notes": ["At their nearest, the two edges' k-points lie 0.15 Å⁻¹ apart.", "The remaining notes are on the crystal's structure and ground state.", "The ground state's band edges weren't searched for again with spin–orbit coupling, so its gap with that may be too wide."]}, "run_times": {"this_property": ["HSE06 single point with band energies (24 atoms, 18 k-points, bands at 8 k-points): 2.4 min on 32 vCPUs (Intel Xeon).", "HSE06 single point with band energies (24 atoms, 9 k-points, bands at 2 k-points): 42 s on 16 vCPUs (AMD EPYC).", "HSE06+SOC single point with band energies (24 atoms, 9 k-points, bands at 2 k-points): 4.2 min on 32 vCPUs (AMD EPYC).", "Together these used 3.7 vCPU-hours."]}}